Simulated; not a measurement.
{"formula": "Ge5Te6", "space_group": "C2/m", "property": "surface energy and work function", "of": {"face": "(0 1 0)", "termination": "half a plane of GeTe2, with Ge at 1.97 Å beneath it as cut"}, "method": {"name": "r²SCAN+rVV10 on a slab", "program": "dft", "known_error": "In our r²SCAN tests, work functions were 0.2 eV too low on average and up to 0.7 (37 faces of 16 crystals), and five elements' mean surface energies within 21% of measurement; compounds' are untested."}, "notes": ["The surface stress is rough: in our test on one face of a metal, it went from 0.8 to 1.9 N/m with the mesh and the thickness.", "The cut leaves half of one plane on each side, and a face that ends in a whole plane can have very different values.", "The cut breaks 12.6 Ge–Te (2.85 to 3.05 Å) bonds per nm², for the two new faces together.", "The slab is bare and stoichiometric. A learned potential (PET-OMat) chose its cut and starting positions, from which r²SCAN+rVV10 relaxed it. A reconstruction may have been missed, and no other thickness was tried.", "The values leave out spin–orbit coupling."], "caution": "Some of these results are doubtful; see the notes after them.", "structure": {"cell": {"a": 7.098, "b": 12.471, "c": 7.109, "beta": 109.92}, "sites": [["Ge", "2a", 0, 0, 0], ["Ge", "4g", 0, 0.3165, 0], ["Ge", "4h", 0, 0.1579, 0.5], ["Te", "4i", 0.2521, 0, 0.7526], ["Te", "8j", 0.2445, 0.3352, 0.7449]], "relaxed_in": "r²SCAN+rVV10", "starting_structure": "a calculated one from the Alexandria database", "slab": {"atoms": 44, "thickness_A": 12.5, "surface_cell": {"a": 7.11, "b": 13.54, "gamma": 99.7}}}, "values": {"surface_energy_J_per_m2": 0.34, "work_function_eV": 4.9, "tensile_surface_stress_averaged_over_directions_N_per_m": 0.1, "outer_atoms_move_out_from_slab_middle_A": {"Ge": -0.58, "Te": 0.52}}, "ground_state": {"method": "r²SCAN+rVV10", "program": "dft", "energy_above_hull_meV_per_atom": 53, "magnetic_order": "none"}, "notes_on_the_results": {"notes": ["The atoms of so soft a crystal can stay where the learned potential left them, with forces under the limit, so the outer atoms' moves are unsure."]}, "run_times": {"this_property": ["The learned potential PET-OMat, first guess at the structure, which DFT may not use (11 atoms): 9 s on 4 vCPUs (AMD EPYC).", "The learned potential PET-OMat, screening and relaxations of candidate slabs, 3 runs (at most 112 atoms): from 46 s (1 face) to 8.4 min (17 faces) on 16 vCPUs, summing to 10 min.", "r²SCAN+rVV10 relaxation in a fixed cell, 4 runs (44 atoms, cell with vacuum): from 57 s (15 k-points, 5 steps) to 2.2 min (16 k-points, 11 steps) on 16 vCPUs (AMD EPYC), summing to 5.8 min.", "r²SCAN+rVV10 single point, 7 runs: from 34 s (11 atoms, 690 k-points) to 1.9 min (44 atoms, 30 k-points, cell with vacuum) on 16 vCPUs, summing to 8.4 min.", "Together these used 6.5 vCPU-hours.", "These runs were for 4 cuts of its faces together."]}}